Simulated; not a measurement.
{"formula": "Nb3GaC", "space_group": "Cmcm", "property": "dilute substitutional solute", "of": {"solute": "B", "on_the_site_of": "C"}, "method": {"name": "r²SCAN supercell, relaxed in a fixed cell and corrected for its strain", "program": "dft", "known_error": "In pure non-magnetic metals, plain r²SCAN missed 22 measured heats of solution by 0.13 eV on average and up to 0.5, 32 changes of volume by 0.6 Å³ and up to 3.8, with transition metals' the worst, and 18 bindings with a vacancy by 0.07 eV and up to 0.2, and all three heats at saturation were 0.3 to 0.7 eV too high; no compound was checked."}, "notes": ["One atom of B took the place of one of C in a supercell of 60 atoms that repeats every 9.9 Å, and the atoms were relaxed in the fixed cell."], "values": {"replaces": "C", "heat_of_solution_from_its_element_eV": -1.33, "chemical_potential_of_the_replaced_atom_for_that_heat_from_its_element_eV": -1.79, "heat_of_solution_at_saturation_eV": 0.46, "change_of_volume_Å3_per_solute_atom": 2.5}, "structure": {"cell": {"a": 3.293, "b": 10.716, "c": 8.425}, "sites": [["Nb", "4c", 0, 0.0502, 0.25], ["Nb", "8f", 0, 0.3684, 0.0515], ["Ga", "4c", 0, 0.7444, 0.25], ["C", "4a", 0, 0, 0]], "relaxed_in": "r²SCAN", "starting_structure": "a calculated one from the Open Quantum Materials Database"}, "ground_state": {"method": "r²SCAN", "program": "dft", "energy_above_hull_meV_per_atom": 0, "magnetic_order": "none"}, "notes_on_the_results": {"notes": ["Its heat of solution on C is −1.33 eV, counted from α-rhombohedral B (space group R-3m), so dissolving it gives off heat. That is for the growth of the host that favours the solute most, with a chemical potential, counted from the element at 0 K, of −1.79 eV for C, in equilibrium with elemental Nb and solid Nb₃Ga₂ from the Materials Project. At saturation the heat on C is 0.46 eV, with chemical potentials, counted from the elements at 0 K, of −1.54 eV for B and −1.54 eV for C, in equilibrium with solid Nb₃B₂ from the Materials Project and solid Nb₃Ga₂ from the Materials Project. The higher the heat at saturation, the less dissolves there. The other elements' sites weren't calculated, and may be cheaper.", "Relaxing moves the nearest atoms: 6 Nb by 0.04 Å outwards. The B stays on the site, and as nearest neighbours has 6 Nb at 2.22 to 2.25 Å. By the cell's stress and the host's bulk modulus, each atom of B would swell the crystal by 2.5 Å³, or 17% of a mean atom's volume. This state has no moments, and no run started with one on the solute.", "No site between the atoms was calculated. The cell was relaxed again after the B had been pushed 0.3 Å off its place, so that no symmetry could hold it. That gained no more than 0.02 eV. A lower form may still have been missed. Zero-point motion and the entropy of vibrations are left out."]}, "run_times": {"this_property": ["Choice of a supercell: 2 s on 16 vCPUs (AMD EPYC).", "r²SCAN single point, 5 runs: from 14 s (10 atoms, 1,080 k-points) to 1.9 min (60 atoms, 180 k-points) on 16 vCPUs (Intel Xeon), summing to 3.6 min.", "r²SCAN relaxation in a fixed cell, 3 runs (60 atoms, 3×3×3 k-mesh): from 45 s to 3.3 min (both of those: 5 steps) on 16 vCPUs (Intel Xeon), summing to 4.9 min.", "Together these used 2.3 vCPU-hours.", "Its runs, timed or not, include those on the perfect crystal, but not any shared ones behind its elements' energies and its competing phases."]}}